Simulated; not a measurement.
{"formula": "Fe3Ni3Pt2", "space_group": "Pmmm", "property": "magnetic moments under pressure", "method": {"name": "r²SCAN, from cells of slightly less and more volume with the shape and atoms relaxed, at 0 K", "program": "dft", "known_error": "In our tests of r²SCAN on three strongly magnetic metals, the net moment's fall with pressure was within 12% of the measured one in two of them, but three times too small in YFe₂, and in 29 crystals whose d ln m/d ln V was 1 or more, another meta-GGA found no magnetic order in half, and typically differed by a factor of two in the rest."}, "notes": ["The values leave out spin–orbit coupling.", "The remaining notes are on the crystal's structure and ground state.", "r²SCAN can give a metal moments that are too large, or that the real one lacks, and can choose the wrong order."], "structure": {"cell": {"a": 3.664, "b": 3.684, "c": 7.379}, "sites": [["Fe", "1a", 0, 0, 0], ["Fe", "2s", 0.5, 0, 0.2535], ["Ni", "1c", 0, 0, 0.5], ["Ni", "1f", 0.5, 0.5, 0], ["Ni", "1h", 0.5, 0.5, 0.5], ["Pt", "2r", 0, 0.5, 0.2533]], "relaxed_in": "r²SCAN", "starting_structure": "a calculated one from the Materials Project"}, "values": {"log_moment_slope_with_log_volume": 0.47, "hydrostatic_bulk_modulus_GPa": 209}, "ground_state": {"method": "r²SCAN", "program": "dft", "energy_above_hull_meV_per_atom": 0, "magnetic_order": "ferromagnetic"}, "notes_on_the_results": {"notes": ["With 2% less and more volume (steps of 0.02 in ln V), and the shape and atoms relaxed, in the same magnetic order, the pressure changes by +4.35 and −4.00 GPa, which is a bulk modulus of 209 GPa. Each 1% of volume changes a by 0.34%, b by 0.29% and c by 0.37%.", "The integral of the spin density's size, which is 1.76 μB per atom, changes by −1.01% when squeezed and by +0.86% when stretched, so d ln m/d ln V is 0.47. The net moment changes by −0.114 and +0.087 μB per formula unit."]}, "run_times": {"this_property": ["r²SCAN relaxation in a fixed cell, 8 runs (8 atoms, 900 k-points, spin-polarised): from 29 s to 67 s (both of those: 3 steps) on 16 vCPUs (Intel Xeon), summing to 5.2 min."]}}